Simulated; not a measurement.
{"formula": "Cu2AlBSe4", "space_group": "I-4", "property": "point defect", "of": {"defect": "Mg on Cu's site", "site": ["Cu", "2c", 0, 0.5, 0.25]}, "method": {"name": "r²SCAN supercell at one k-point, searched from several starting structures in PBEsol, corrected for its size, and set against HSE06's band edges", "program": "VASP 6.6.1, with our DFT code for the band edges and the permittivity, and pydefect 0.10.1 for the correction"}, "notes": ["This Mg has its usual valence at a charge of +1, so at −1 the last electrons may be trapped on the host's atoms beside it, or lie in its own 3s shell. Only the nearest neighbours are listed, so longer bonds may be left out. HSE06 often makes so wide a gap too narrow, by a few tenths of an eV or, in the widest, by over 2 eV, so levels may lie further from one edge or both than is given, and one just inside the true gap may be missed. The edges' error also passes into the formation energies of charged states, and of those with a shallow or localised carrier.", "The remaining notes are on the crystal's structure and ground state.", "r²SCAN puts Cu's and Ag's filled d levels too high, so such a compound's gap is typically 0.6 to 1.1 eV too narrow, and can close."], "caution": "Some of these results are doubtful; see the notes after them.", "structure": {"cell": {"a": 5.424, "c": 10.442}, "sites": [["Cu", "2a", 0, 0, 0], ["Cu", "2c", 0, 0.5, 0.25], ["Al", "2b", 0, 0, 0.5], ["B", "2d", 0, 0.5, 0.75], ["Se", "8g", 0.222, 0.2754, 0.8645]], "relaxed_in": "r²SCAN", "starting_structure": "a calculated one from the Open Quantum Materials Database"}, "values": {"host_band_gap_eV": 2.64, "stable_charges": [1, -1], "transition_levels": [{"charges": "+1/-1", "above_valence_band_eV": 2.18, "below_conduction_band_eV": 0.46}], "formation_energy_with_fermi_level_at_valence_band_top_eV": {"+1": 0.22, "0": 2.57, "-1": 4.57}, "formation_energy_with_fermi_level_in_mid_gap_eV": 1.54, "growth_for_these_energies": {"favours_the_defect": "most", "chemical_potentials_from_elements_at_0_K_eV": {"Mg": -2.84, "Cu": -0.33}, "in_equilibrium_with": ["the phases into which the crystal would decompose, in its place", "solid BSe from our own calculations", "solid Cu₃BSe₄ from Alexandria", "solid MgSe from the Materials Project"]}, "capture_of_a_carrier": {"charge_before": -1, "captures": "hole", "zero_phonon_line_eV": 2.0, "relaxation_energy_eV": 0.37, "mean_phonon_energy_meV": 35, "huang_rhys_factor": 10.5, "classical_barrier_to_nonradiative_capture_eV": 1.83, "emission_peak_if_radiative_eV": 1.64, "emission_width_at_300_K_eV": 0.35}}, "ground_state": {"method": "r²SCAN", "program": "our DFT code", "energy_above_hull_meV_per_atom": 35, "magnetic_order": "none"}, "notes_on_the_results": {"notes": ["Charges from +1 to −1 were calculated, in a supercell of 48 atoms whose images lie 10.0 Å apart. There, at one mean-value k-point, away from Γ, VASP relaxed eleven defect structures with PBEsol, and then, with r²SCAN, the best at each charge that the defect held. A relaxation stops, often at its first step in the second functional, once it is predicted to gain under 4 meV more in the first or 8 meV in the second, and that gain is counted. One that runs out of steps may have up to 50 meV left. The size correction (after Kumagai and Oba) uses a static permittivity of 9.5. Of two sites it is on the one that is lowest at a charge of +1, by 0.17 eV in PBEsol. Its other charges were started only there, and on another site its levels may differ.", "Aligned by the mean electrostatic potential, HSE06's valence-band top lies 0.63 eV below r²SCAN's, and its conduction-band bottom 0.16 eV above r²SCAN's, whose gap is 1.84 eV with the supercell's settings. Unless it is said below, a deep level stays put while those edges move, so its depth changes by that edge's shift.", "The level (+1/−1) takes more than one electron at once (negative U), and there the charge 0 lies 0.17 eV higher.", "At a charge of +1, it has 4 Se at 2.55 Å, where Cu had 4 Se at 2.44 Å. At a charge of −1, it has 4 Se at 2.49 to 2.69 Å, 1 Cu at 2.56 Å and 1 Al at 2.97 Å, where Cu had 4 Se at 2.44 Å, and lies 0.3 Å off the site, and one Cu atom has moved 1.1 Å towards the defect's site.", "These energies put the crystal 35 meV per atom above its competing phases of other formulas, so it is taken as level with them, which narrows the chemical potentials' range or fixes them.", "At a charge of −1 the defect can capture a hole from the valence-band top, which frees 2.00 eV. The atoms then move, by 2.8 amu^½ Å in mass-weighted distance, and give 0.37 eV to phonons, so the emission peaks at 1.64 eV. Of that relaxation, 0.04 eV is the correction for the cell's size, mostly for the ions' polarisation beyond it. The motion and its forces are only those within the cell. By the forces that set off that motion, the phonons' mean energy is 35 meV, and so the Huang–Rhys factor is 11. That makes the band 0.27 eV wide at half its height in the cold, and 0.35 eV at 300 K. The two states' parabolas cross 1.8 eV up, which is the classical barrier to capture without light. Any error in HSE06's gap passes into these energies. This capture is at the level (0/−1), 2.00 eV above the valence-band top and 0.63 eV below the conduction-band bottom. That isn't among the levels above, since the state at a charge of 0 misses being stable by 0.17 eV where it comes nearest. In that state, with one unpaired electron and 36% of the atoms' spin on one Cu and one Se, it has 4 Se at 2.50 to 2.63 Å and 1 Cu at 2.77 Å, where Cu had 4 Se at 2.44 Å, and one Cu atom has moved 1.0 Å towards the defect's site. Stiff modes rule the phonons' mean energy, so the Huang–Rhys factor is a lower bound. In our tests in GaN, this method's emission peaks were 0.15 to 0.9 eV too low."], "on_the_method": {"known_error": "Twenty donors' levels were 0.15 eV from measured ones on average, but the seven deeper than 0.1 eV were 0.4 off and the worst 1.4; formation energies were 0.5 eV off for Schottky and Frenkel pairs, nearly all in halides, and a like calculation of neutral oxygen vacancies was 0.8 eV off."}}, "run_times": {"this_property": ["Our DFT code, r²SCAN single point (8 atoms, 75 k-points): 7 s on 4 vCPUs (AMD EPYC).", "Our DFT code, HSE06 single point with band energies (8 atoms, 75 k-points, bands at 3 k-points): 53 s on 16 vCPUs (AMD EPYC).", "Our DFT code, r²SCAN single point with band energies (8 atoms, 128 k-points, bands at 4 k-points): 8 s on 4 vCPUs (AMD EPYC).", "Our DFT code, r²SCAN DFPT Γ-point phonons, permittivity and Born charges with their ground state (8 atoms, 5×5×5 k-mesh, further k-points of its own for the field's response): 35 s on 16 vCPUs (AMD EPYC).", "pydefect, finite-size charge corrections, 11 runs: 1 to 2 s each on 4 vCPUs (AMD EPYC), summing to 21 s.", "Its runs, timed or not, include those on the perfect crystal, and any on an element, but not those behind its hull of competing phases."]}}